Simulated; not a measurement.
{"reaction": "Si(nPr)(OMe)3 + NH3 → Si(nPr)(NH2)(OMe)2 + MeOH", "what": "Exchange of OMe in trimethoxy(propyl)silane with NH3, in the gas", "ligands": {"nPr": "propyl", "OMe": "methoxo", "NH2": "amido"}, "about": "Each species is calculated as one uncharged molecule in vacuum, in its lowest form found, whatever its form in a real solid, liquid or vapour. Molecules are chosen to fill series, and some have never been made.", "series": ["Exchange of OMe in Si(OMe)3Z with NH3, in the gas", "Exchange of OMe in Si(nPr)(OMe)3 with a co-reactant, in the gas"], "method": {"program": "The DFT code, in Gaussian basis sets, with all electrons and scalar relativity (X2C).", "structures": "Shapes, conformers and spins were searched with the learned potential OrbMol-v2. The lowest few of each spin were then relaxed in PBE0-D3(BJ), which also gave the harmonic vibrations. That used x2c-TZVPPall on C and H, and the energies' basis on other atoms.", "energies": "Single points on those structures, each with a search for lower electronic states, in x2c-TZVPPall (quadruple zeta from K on) with added diffuse functions, and with no counterpoise correction. Open shells are unrestricted, and so is a singlet where that lowers it. Each species has the spin that is lowest in ωB97M-V, which is the main method. ωB97M(2) is a double hybrid.", "CCSD(T)": "On restricted Hartree–Fock orbitals, in x2c-TZVPPall, plus MP2's change on going to x2c-QZVPPall with added diffuse functions. Hf to Hg instead have cc-pwCVTZ-PP and cc-pwCVQZ-PP, with core potentials. The valence is correlated, with any shells just under it, and the rest is frozen. It isn't extrapolated to a complete basis.", "thermal_terms": "An ideal gas at 1 bar, of rigid rotors with PBE0-D3(BJ)'s unscaled harmonic vibrations. The entropy of modes under about 100 cm⁻¹ is damped by Grimme's formula. Only one conformer counts, so entropies and free energies of floppy molecules are rough. All the methods share these terms, and the spin–orbit shift.", "charges_and_bond_orders": "Intrinsic charges and spin populations come from the DFT code's own form of intrinsic atomic orbitals, and bond orders are Wiberg–Mayer indices in similar orbitals.", "spin_orbit_coupling": "Only degenerate radicals' first-order lowering is counted, from their PBE0 orbitals, or for a free atom from the DFT code's built-in PBE atom."}, "check_against_measurements": "This reaction counts as unchecked, as the check had too few cases like it. On 30 measured exchange enthalpies (nearly all the mean, per ligand, of replacing all of a centre's halides, methyls or hydrides with HF or water), ωB97M-V is off by a mean of 5 kJ/mol (11%), and passes the marks that were set beforehand.", "check_of_the_search": "Of 139 random reactions that were searched again, with 2.5 times the effort and other random starts, 0 of 263 species and 2 of 32 saddles came out over 4 kJ/mol lower. The largest fall in a barrier was 41 kJ/mol (13%). The reaction enthalpies moved by a mean of 0.1 kJ/mol (0.04%). That leaves out 1 whose repeat hadn't ended.", "products_less_reactants": {"enthalpy_at_298_K_kJ_per_mol": {"ωB97M-V": 47.5, "PBE0-D3(BJ)": 44.1, "r²SCAN-D4": 49.3, "ωB97M(2)": 48.2, "CCSD(T)": 49.9}, "agreement": "The 5 values agree on its sign. They span 6 kJ/mol, or 12% of ωB97M-V's.", "its_parts_kJ_per_mol": {"ωB97M-V electronic energy": 49.1, "spin–orbit shift": 0.0, "PBE0-D3(BJ) zero-point energy": 0.0, "heating to 298 K": -1.7}, "PBE0-D3(BJ)_entropy_at_298_K_J_per_mol_K": 20, "ωB97M-V_Gibbs_energy_at_1_bar_kJ_per_mol": {"298 K": 42, "500 K": 35, "700 K": 28}, "D3(BJ)_dispersion's_part_of_PBE0's_value_kJ_per_mol": 1.4}, "barrier": {"path": "One step, in the reactant's spin, in which one molecule of the co-reactant binds to the centre, and passes a hydrogen to the leaving ligand's donor atom. No other mechanism was searched, and one may be faster. Any complex of the two reactants isn't calculated here. Where a Lewis acid meets a base such as NH3 or H2O, the barrier from their complex can be higher by 100 kJ/mol or more.", "search": "It's the lowest found in 48 tries with the learned potential OrbMol-v2, refined in PBE0-D3(BJ). Only the potential's own saddle, which lies close by, was followed downhill to both sides.", "check_against_measurements": "This kind of step is unchecked, as the check had no such case. A check on 9 measured activation energies (of β-hydride elimination from alkyls of B, Al and Ga, and of the decay of SiH4, Si2H6 and GeH4) missed its marks, as only 5 gave a saddle in PBE0. With ωB97M-V added for such saddles, 9 of the same cases give one, and ωB97M-V is off by a mean of 10 kJ/mol (6.3%), and most on Si2H6, whose saddle lies under its products. Its changes between like molecules are 83% off, and too few are clear for a verdict.", "from_the_separate_reactants_to_the_saddle_without_tunnelling": {"enthalpy_at_298_K_kJ_per_mol": {"ωB97M-V": 119.9, "PBE0-D3(BJ)": 109.7, "r²SCAN-D4": 110.1, "ωB97M(2)": 123.9, "CCSD(T)": 126.4}, "agreement": "The 5 values agree on its sign. They span 17 kJ/mol, or 14% of ωB97M-V's.", "its_parts_kJ_per_mol": {"ωB97M-V electronic energy": 126.3, "spin–orbit shift": 0.0, "PBE0-D3(BJ) zero-point energy": 0.4, "heating to 298 K": -6.8}, "PBE0-D3(BJ)_entropy_at_298_K_J_per_mol_K": -176, "ωB97M-V_Gibbs_energy_at_1_bar_kJ_per_mol": {"298 K": 172, "500 K": 206, "700 K": 238}, "D3(BJ)_dispersion's_part_of_PBE0's_value_kJ_per_mol": -15.3}, "saddle_in_PBE0-D3(BJ)": {"imaginary_wavenumber_cm⁻¹": 949, "breaking": [{"bond": "N–H", "length_Å": 1.209, "order": 0.5}, {"bond": "Si–O", "length_Å": 2.116, "order": 0.3}], "forming": [{"bond": "O–H", "length_Å": 1.257, "order": 0.35}, {"bond": "Si–N", "length_Å": 1.853, "order": 0.6}], "moving_hydrogen's_intrinsic_charge_e": 0.35, "centre's_intrinsic_charge_e": 1.6, "atoms_Å": "Si 0.000 0.000 0.000; C 3.870 1.651 0.394; C 2.377 1.547 0.131; C 1.825 0.143 0.375; H 4.101 1.389 1.429; H 4.244 2.661 0.212; H 4.426 0.966 -0.250; H 1.851 2.268 0.767; H 2.172 1.843 -0.903; H 2.353 -0.563 -0.276; H 2.037 -0.164 1.402; C 0.296 0.961 3.074; O -0.450 0.777 1.916; H 0.577 -0.005 3.514; H -0.287 1.504 3.826; H 1.224 1.524 2.900; C 0.395 -1.363 -2.310; O -0.021 -0.189 -1.671; H 1.439 -1.614 -2.078; H -0.228 -2.217 -2.025; H 0.320 -1.220 -3.390; C -0.958 -1.959 1.657; O -0.812 -1.369 0.392; H 0.006 -2.087 2.159; H -1.402 -2.946 1.515; H -1.603 -1.361 2.303; N -0.929 1.598 -0.138; H -0.848 1.616 1.068; H -1.839 1.487 -0.567; H -0.416 2.295 -0.662"}}, "rates": {"method": "Transition-state theory for this one path, with no tunnelling or recrossing, for a free precursor molecule in 100 Pa of the co-reactant. It's capped where the step or its reverse would outrun the collisions of hard spheres 5 Å across. Where the two bind by over about 90 kJ/mol, most of the precursor can be held as their complex, and reacts more slowly than this. It's the forward rate alone, in the high-pressure limit, so a small molecule at a reactor's pressure can be far slower, and a surface far faster. The rates aren't checked against measurements, and an error of 10 kJ/mol changes one 8-fold at 300 °C. The methods share their entropies, whose error can be tenfold too, and isn't in the spread.", "200 °C": {"log10_of_the_rate_per_s": {"ωB97M-V": -12.2, "PBE0-D3(BJ)": -11.1, "r²SCAN-D4": -11.1, "ωB97M(2)": -12.7, "CCSD(T)": -12.9}, "spread_across_methods_in_powers_of_ten": 1.8, "in_ωB97M-V": {"set_by": "the saddle", "ΔH_kJ_per_mol": 120, "log10_of_the_prefactor_of_exp(−ΔH/RT)_per_s": 1.0}}, "300 °C": {"log10_of_the_rate_per_s": {"ωB97M-V": -9.7, "PBE0-D3(BJ)": -8.8, "r²SCAN-D4": -8.8, "ωB97M(2)": -10.1, "CCSD(T)": -10.3}, "spread_across_methods_in_powers_of_ten": 1.5, "in_ωB97M-V": {"set_by": "the saddle", "ΔH_kJ_per_mol": 121, "log10_of_the_prefactor_of_exp(−ΔH/RT)_per_s": 1.3}}, "400 °C": {"log10_of_the_rate_per_s": {"ωB97M-V": -8.0, "PBE0-D3(BJ)": -7.2, "r²SCAN-D4": -7.2, "ωB97M(2)": -8.3, "CCSD(T)": -8.5}, "spread_across_methods_in_powers_of_ten": 1.3, "in_ωB97M-V": {"set_by": "the saddle", "ΔH_kJ_per_mol": 122, "log10_of_the_prefactor_of_exp(−ΔH/RT)_per_s": 1.5}}}, "species": [{"species": "Si(nPr)(OMe)3", "name": "trimethoxy(propyl)silane", "formula": "C6H16O3Si", "spin": "singlet", "starts_relaxed": {"by the learned potential": 40, "by DFT, until clearly higher": 3}, "in_PBE0-D3(BJ)": {"bonds_to_the_centre": [{"ligand": "nPr", "count": 1, "distances_Å": {"Si–C": 1.853}, "bond_order": 0.82, "relaxed_force_constant_N_per_m": 302, "ligand's_intrinsic_charge_e": -0.31}, {"ligand": "OMe", "count": 2, "distances_Å": {"Si–O": 1.631}, "bond_order": 0.78, "relaxed_force_constant_N_per_m": 480, "ligand's_intrinsic_charge_e": -0.46}, {"ligand": "OMe", "count": 1, "distances_Å": {"Si–O": 1.642}, "bond_order": 0.75, "relaxed_force_constant_N_per_m": 454, "ligand's_intrinsic_charge_e": -0.47}], "angles_degrees": {"C–Si–O": [107, 112, 113], "O–Si–O": [105, 108, 112]}, "centre's_charge_e": {"intrinsic": 1.69, "Bader": 3.17}, "dipole_moment_D": 0.99, "highest_filled_level_eV": -7.83, "orbital_gap_eV": 7.65, "zero_point_energy_kJ_per_mol": 585.2, "entropy_at_298_K_J_per_mol_K": 517, "strongest_harmonic_infrared_bands_[cm⁻¹,km/mol]": [[839, 123], [1147, 555], [1216, 248], [3017, 122], [3116, 145]], "atoms_Å": "Si 0.000 0.000 0.000; C 4.178 0.383 -0.481; C 2.714 0.771 -0.366; C 1.799 -0.428 -0.126; H 4.525 -0.109 0.431; H 4.814 1.254 -0.653; H 4.335 -0.314 -1.309; H 2.585 1.490 0.448; H 2.400 1.292 -1.276; H 1.918 -1.161 -0.934; H 2.101 -0.948 0.791; C -1.366 1.687 1.576; O -0.157 1.042 1.245; H -1.203 2.275 2.479; H -2.166 0.965 1.768; H -1.687 2.355 0.772; C -0.850 0.081 -2.552; O -0.588 0.735 -1.334; H -1.517 -0.774 -2.410; H -1.328 0.792 -3.227; H 0.074 -0.271 -3.024; C -0.758 -2.255 1.255; O -0.931 -1.337 0.202; H 0.168 -2.827 1.139; H -1.596 -2.953 1.243; H -0.737 -1.755 2.229"}}, {"species": "NH3", "name": "ammonia", "formula": "H3N", "smiles": "N", "spin": "singlet"}, {"species": "Si(nPr)(NH2)(OMe)2", "name": "aminodimethoxy(propyl)silane", "formula": "C5H15NO2Si", "spin": "singlet", "starts_relaxed": {"by the learned potential": 56, "by DFT, until clearly higher": 3}, "in_PBE0-D3(BJ)": {"bonds_to_the_centre": [{"ligand": "nPr", "count": 1, "distances_Å": {"Si–C": 1.859}, "bond_order": 0.81, "relaxed_force_constant_N_per_m": 296, "ligand's_intrinsic_charge_e": -0.32}, {"ligand": "NH2", "count": 1, "distances_Å": {"Si–N": 1.705}, "bond_order": 0.87, "relaxed_force_constant_N_per_m": 393, "ligand's_intrinsic_charge_e": -0.37}, {"ligand": "OMe", "count": 2, "distances_Å": {"Si–O": 1.646}, "bond_order": 0.75, "relaxed_force_constant_N_per_m": 449, "ligand's_intrinsic_charge_e": -0.47}], "angles_degrees": {"C–Si–N": [116], "C–Si–O": [104, 112], "N–Si–O": [102, 112], "O–Si–O": [112]}, "centre's_charge_e": {"intrinsic": 1.62, "Bader": 3.14}, "dipole_moment_D": 0.49, "highest_filled_level_eV": -7.3, "orbital_gap_eV": 7.06, "zero_point_energy_kJ_per_mol": 540.7, "entropy_at_298_K_J_per_mol_K": 491, "strongest_harmonic_infrared_bands_[cm⁻¹,km/mol]": [[225, 144], [878, 133], [1146, 385], [1214, 150], [3114, 148]], "atoms_Å": "Si 0.000 0.000 0.000; C 1.478 3.693 -1.429; C 1.133 2.214 -1.382; C 0.429 1.807 -0.091; H 2.138 3.967 -0.602; H 0.578 4.308 -1.345; H 1.980 3.962 -2.361; H 0.503 1.959 -2.240; H 2.045 1.621 -1.502; H -0.490 2.389 0.041; H 1.054 2.055 0.775; N 1.314 -1.084 -0.067; H 2.132 -0.995 0.508; H 1.479 -1.640 -0.888; C -2.126 0.128 -1.617; O -0.905 -0.485 -1.286; H -2.600 -0.453 -2.409; H -1.977 1.150 -1.983; H -2.808 0.166 -0.760; C -1.308 -1.370 1.902; O -0.827 -0.140 1.411; H -1.593 -1.236 2.946; H -0.545 -2.152 1.841; H -2.188 -1.702 1.342"}}, {"species": "MeOH", "name": "methanol", "formula": "CH4O", "smiles": "CO", "spin": "singlet"}], "run_times": ["search over shapes, conformers and spins, with the learned potential OrbMol-v2, 4 runs (4 to 26 atoms): 11 to 190 s each on 4 vCPUs (AMD EPYC).", "PBE0-D3(BJ) relaxations and vibrations, in the DFT code, 2 runs (24 to 26 atoms): 108 to 113 s each on 8 vCPUs (AMD EPYC).", "single points in four functionals, with PBE0's charges and bond orders, in the DFT code, 2 runs (24 to 26 atoms): 95 to 110 s each on 8 vCPUs (AMD EPYC).", "PBE0-D3(BJ) relaxations and vibrations, in the DFT code, 2 runs (4 to 6 atoms): 7 to 16 s each on 4 vCPUs (AMD EPYC).", "single points in four functionals, with PBE0's charges and bond orders, in the DFT code, 2 runs (4 to 6 atoms): 15 to 20 s each on 4 vCPUs (AMD EPYC).", "CCSD(T) in a triple-zeta basis, and MP2 in a quadruple-zeta one, in the DFT code (26 atoms): 24 s on one H200.", "CCSD(T) in a triple-zeta basis, and MP2 in a quadruple-zeta one, in the DFT code, 2 runs (4 to 6 atoms): 3 to 5 s each on 4 vCPUs (AMD EPYC).", "CCSD(T) in a triple-zeta basis, and MP2 in a quadruple-zeta one, in the DFT code (24 atoms): 296 s on 32 vCPUs (AMD EPYC).", "search for the saddle point, with the learned potential OrbMol-v2 (30 atoms): 992 s on 4 vCPUs (AMD EPYC).", "PBE0-D3(BJ) saddle search and vibrations, in the DFT code (30 atoms): 85 s on 16 vCPUs (AMD EPYC).", "single points in four functionals, with PBE0's charges and bond orders, in the DFT code (30 atoms): 67 s on 16 vCPUs (AMD EPYC).", "CCSD(T) in a triple-zeta basis, and MP2 in a quadruple-zeta one, in the DFT code (30 atoms): 45 s on one H100."]}